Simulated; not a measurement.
{"material": "P6₃/mmc RhTe(10-10) on P-3m1 PtSe₂(0001)", "family": "joints between two conductors", "design": {"substrate": "PtSe2", "film": "RhTe", "fit": 1}, "method": "One abrupt interface between two stoichiometric slabs in vacuum, at 0 K, with the film strained to the substrate. Indices are on the axes of each space group's standard setting. Each crystal was relaxed beforehand in r²SCAN+rVV10 in VASP. The learned potential PET-MAD ranked its faces and endings, and with D3 chose the arrangement, and but for magnetic metals and some other magnets set the film's thinning and inner displacements and each slab's far face, which DFT holds as they are. r²SCAN+rVV10 in our DFT code (PAW, 480 eV, dipole correction) relaxed up to 6 Å on each side of the interface, and the same atoms of each slab alone, for up to three pairs of endings. The values are those of the pair with the highest work of separation less the cost of its two cuts, which is the potential's less what the bare slabs gain in DFT.", "check_against_measurements": {"summary": "The works were compared with published values for 30 pairs. The 6 pairs of solid elements, whose values rest on estimated surface energies, were 0.27 J/m² off (root mean square), but the 24 of a metal on a carbide, nitride or boride, mostly measured as liquid drops and then raised by 28% (the median by which the solid metals' calculated surface energies exceed their liquids' measured surface tensions), were 1.3 J/m² too high on average, and their differences hardly beat predicting none (1.15 against 1.26 J/m²). The work functions of 41 faces, nearly all of elements, were 0.31 eV off, and 0.11 eV too low on average. Works between other compounds, and the distance, are unchecked. About a fifth of the library was added after this comparison: most of its magnets, ordered alloys and semimetals, every crystal of over 24 atoms, and those with Pr, Nd or a noble gas.", "properties": {"work of separation": {"bar": "missed, with an error in a change of 1.18 J/m², against a bar of 0.45 and 1.44 for predicting no change", "least_change_taken_as_resolved": "1.45 J/m²"}, "contact potential": {"bar": "missed, with an error in a change of 0.41 eV, against a bar of 0.30 and 0.82 for predicting no change", "least_change_taken_as_resolved": "0.45 eV"}}}, "warnings": ["Nothing tests how far the two crystals would react in time, or whether this interface could be grown. Other faces, endings or oxygen contents can give very different values."], "caution": "Some of these results are doubtful; see the notes after them.", "substrate": {"formula": "PtSe2", "space_group": "P-3m1", "lattice_lengths_A": [3.73, 3.73, 5.346], "face": "(0001)", "cells_in_the_ending": 1, "outer_planes_before_relaxing": "Se, Pt at 1.3 Å, Se at 2.6 Å", "on_the_relaxed_bare_face": "each element's outermost atom lies at a depth of 0.0 Å for Se and 1.3 Å for Pt", "bare_work_function_eV": 4.94}, "film": {"formula": "RhTe", "space_group": "P6_3/mmc", "lattice_lengths_A": [4.006, 4.006, 5.693], "face": "(10-10)", "cells_in_the_ending": 1, "outer_planes_before_relaxing": "Te, Rh₂ at 1.2 Å, Te at 2.3 Å", "on_the_relaxed_bare_face": "each element's outermost atom lies at a depth of 0.0 Å for Te and 1.3 Å for Rh", "note": "The lattice lengths are the unstrained crystal's, and the bare levels the strained film's.", "bare_work_function_eV": 4.81}, "fit": "6 cells of RhTe(10-10) on 11 of PtSe₂(0001), with [2-42-3] along [5-4-10], in 132.6 Å² and 195 atoms; the film is strained by +1.5% and −4.6% in the plane and +2.2% along its normal", "values": {"work_of_separation_J_per_m2": 0.31, "shortest_distance_across_A": 3.22, "contact_potential_eV": -0.13}, "standard_errors": {"contact_potential_eV": 0.2}, "definitions": {"work_of_separation_J_per_m2": "The energy to part the interface into two relaxed slabs, with the film still strained.", "shortest_distance_across_A": "The shortest distance between an atom of the substrate and one of the film.", "contact_potential_eV": "The film's work function less the substrate's, on the bare faces that join.", "standard_errors": "Rough allowances for tied endings, a field in a slab, charge in r²SCAN's bands or a semimetal's gap on the k-mesh. They aren't statistical, and leave out the method's own error."}, "search": ["the learned potential PET-MAD, with D3's dispersion, relaxed 32 placings, and has a work of separation of 0.34 J/m² for this one", "PtSe₂ ends, before relaxing and in one cell of its face, in Se, Pt at 1.3 Å, Se at 2.6 Å", "RhTe ends, before relaxing and in one cell of its face, in Te, Rh₂ at 1.2 Å, Te at 2.3 Å"], "other_endings": [], "bonding": "shortest distance across 3.22 Å (Te–Se, the film's atom first); contacts within 1.17 times their covalent radii and 0.7 Å of both atoms' shortest: none", "structure": {"cell_A": [[-1.865, 9.692, 0.0], [-13.056, -3.231, 0.0], [0.0, 0.0, 43.2]], "symbols": "Se Pt Se Se Pt Se Se Pt Se Se Pt Se Se Pt Se Se Pt Se Se Pt Se Se Pt Se Se Pt Se Se Pt Se Se Pt Se Se Pt Se Se Pt Se Se Pt Se Se Pt Se Se Pt Se Se Pt Se Se Pt Se Se Pt Se Se Pt Se Se Pt Se Se Pt Se Se Pt Se Se Pt Se Se Pt Se Se Pt Se Se Pt Se Se Pt Se Se Pt Se Se Pt Se Se Pt Se Se Pt Se Se Pt Se Te Rh Rh Te Te Rh Rh Te Te Rh Rh Te Te Rh Rh Te Te Rh Rh Te Te Rh Rh Te Te Rh Rh Te Te Rh Rh Te Te Rh Rh Te Te Rh Rh Te Te Rh Rh Te Te Rh Rh Te Te Rh Rh Te Te Rh Rh Te Te Rh Rh Te Te Rh Rh Te Te Rh Rh Te Te Rh Rh Te Te Rh Rh Te Te Rh Rh Te Te Rh Rh Te Te Rh Rh Te Te Rh Rh Te Te Rh Rh Te", "substrate_atoms": 99, "positions_from_the_learned_potential_A": [[-9.32, 1.08, 7.06], [-11.19, -0.0, 8.37], [-11.19, 2.15, 9.65], [-9.33, 1.08, 12.35], [-11.19, -0.0, 13.66], [-11.19, 2.15, 14.96], [-9.31, 1.1, 17.68], [-11.21, 0.02, 18.91], [-11.21, 2.17, 20.24], [-11.19, 4.31, 7.06], [-13.05, 3.23, 8.37], [-13.05, 5.38, 9.65], [-11.19, 4.31, 12.35], [-13.06, 3.23, 13.66], [-13.06, 5.38, 14.96], [-11.18, 4.33, 17.67], [-13.06, 3.24, 18.92], [-13.06, 5.39, 20.25], [-5.59, 1.08, 7.06], [-7.46, -0.0, 8.37], [-7.46, 2.15, 9.65], [-5.6, 1.08, 12.35], [-7.46, -0.0, 13.66], [-7.46, 2.15, 14.96], [-5.6, 1.07, 17.69], [-7.46, 0.01, 19.0], [-7.47, 2.17, 20.31], [-7.46, 4.31, 7.06], [-9.32, 3.23, 8.37], [-9.32, 5.38, 9.65], [-7.46, 4.31, 12.35], [-9.33, 3.23, 13.66], [-9.33, 5.38, 14.96], [-7.45, 4.32, 17.7], [-9.32, 3.25, 18.98], [-9.36, 5.42, 20.28], [-9.32, 7.54, 7.06], [-11.19, 6.46, 8.37], [-9.32, -1.08, 9.65], [-9.33, 7.54, 12.35], [-11.19, 6.46, 13.66], [-9.33, -1.08, 14.96], [-9.32, 7.55, 17.7], [-11.2, 6.48, 18.95], [-9.38, -1.04, 20.24], [-1.86, 1.08, 7.06], [-3.72, -0.0, 8.37], [-3.73, 2.15, 9.65], [-1.87, 1.08, 12.35], [-3.73, -0.0, 13.66], [-3.73, 2.15, 14.96], [-1.88, 1.03, 17.62], [-3.73, -0.02, 18.96], [-3.68, 2.14, 20.23], [-3.72, 4.31, 7.06], [-5.59, 3.23, 8.37], [-5.59, 5.38, 9.65], [-3.73, 4.31, 12.35], [-5.6, 3.23, 13.66], [-5.6, 5.38, 14.96], [-3.75, 4.26, 17.63], [-5.59, 3.22, 18.98], [-5.57, 5.38, 20.28], [-5.59, 7.54, 7.06], [-7.46, 6.46, 8.37], [-5.59, -1.08, 9.65], [-5.6, 7.54, 12.35], [-7.46, 6.46, 13.66], [-5.6, -1.08, 14.96], [-5.62, 7.52, 17.66], [-7.46, 6.46, 19.0], [-5.59, -1.07, 20.31], [-11.19, -2.15, 7.06], [-14.92, 6.46, 8.37], [-13.05, -1.08, 9.65], [-11.19, -2.15, 12.35], [0.0, 0.0, 13.66], [-13.06, -1.08, 14.96], [-11.2, -2.13, 17.63], [-14.92, 6.45, 18.91], [-13.06, -1.08, 20.22], [-13.05, 1.08, 7.06], [-1.86, 3.23, 8.37], [-1.86, 5.38, 9.65], [-13.06, 1.08, 12.35], [-1.87, 3.23, 13.66], [-1.87, 5.38, 14.96], [-13.06, 1.11, 17.6], [-1.86, 3.2, 18.88], [-1.87, 5.34, 20.19], [-1.86, 7.54, 7.06], [-3.72, 6.46, 8.37], [-3.73, 8.61, 9.65], [-1.87, 7.54, 12.35], [-3.73, 6.46, 13.66], [-3.73, 8.61, 14.96], [-1.87, 7.53, 17.62], [-3.73, 6.43, 18.9], [-3.7, 8.56, 20.19], [-4.57, 5.74, 36.14], [-6.85, 6.04, 34.83], [-5.08, 8.14, 34.84], [-3.64, 0.9, 33.8], [-5.97, 7.09, 32.6], [-8.31, 7.36, 31.44], [-4.56, -0.18, 31.44], [-2.24, -0.45, 30.2], [-4.57, 5.75, 29.1], [-6.9, 6.01, 27.87], [-5.04, 8.16, 27.87], [-3.64, 0.9, 26.71], [-5.96, 7.09, 25.5], [-5.54, 4.63, 24.47], [-3.58, 6.88, 24.45], [-2.22, -0.34, 23.22], [-11.1, 4.13, 36.14], [-13.38, 4.42, 34.83], [-11.61, 6.52, 34.84], [-10.16, -0.72, 33.8], [-12.5, 5.48, 32.6], [-1.78, 8.98, 31.44], [-11.09, -1.79, 31.44], [-8.77, -2.06, 30.2], [-11.1, 4.13, 29.1], [-13.42, 4.4, 27.87], [-11.56, 6.55, 27.87], [-10.17, -0.72, 26.7], [-12.49, 5.45, 25.51], [-12.06, 3.01, 24.45], [-10.1, 5.19, 24.48], [-8.76, -2.13, 23.2], [-5.5, -1.26, 36.14], [-7.78, -0.96, 34.83], [-6.01, 1.14, 34.84], [-6.43, 3.59, 33.8], [-6.9, 0.09, 32.6], [-9.24, 0.36, 31.44], [-7.36, 2.51, 31.44], [-5.04, 2.24, 30.2], [-5.5, -1.25, 29.1], [-7.83, -0.99, 27.87], [-5.97, 1.17, 27.87], [-6.43, 3.59, 26.71], [-6.9, 0.08, 25.51], [-8.34, 7.32, 24.45], [-4.52, -0.15, 24.47], [-5.07, 2.22, 23.2], [-12.03, -2.87, 36.14], [-1.25, 0.65, 34.83], [-12.54, -0.48, 34.84], [-12.96, 1.97, 33.8], [-0.37, 1.71, 32.6], [-2.71, 1.98, 31.44], [-0.83, 4.13, 31.44], [-11.56, 0.63, 30.2], [-12.03, -2.87, 29.1], [-1.31, 0.63, 27.88], [-12.5, -0.44, 27.86], [-12.96, 1.98, 26.69], [-0.37, 1.75, 25.51], [-1.8, 8.98, 24.47], [-11.05, -1.79, 24.46], [-11.58, 0.58, 23.18], [-8.3, 1.43, 36.14], [-10.58, 1.73, 34.83], [-8.81, 3.83, 34.84], [-9.23, 6.28, 33.8], [-9.7, 2.78, 32.6], [-12.04, 3.05, 31.44], [-10.16, 5.2, 31.44], [-7.83, 4.94, 30.2], [-8.3, 1.44, 29.1], [-10.63, 1.7, 27.87], [-8.77, 3.86, 27.87], [-9.23, 6.28, 26.7], [-9.71, 2.74, 25.51], [-9.27, 0.31, 24.45], [-7.33, 2.54, 24.48], [-7.82, 4.92, 23.18], [-1.77, 3.05, 36.14], [-4.05, 3.34, 34.83], [-2.28, 5.44, 34.84], [-2.7, 7.9, 33.8], [-3.17, 4.4, 32.6], [-5.51, 4.67, 31.44], [-3.63, 6.82, 31.44], [-1.31, 6.55, 30.2], [-1.77, 3.05, 29.1], [-4.1, 3.33, 27.87], [-2.24, 5.48, 27.87], [-2.7, 7.92, 26.7], [-3.16, 4.46, 25.51], [-2.77, 1.99, 24.49], [-13.86, 0.95, 24.45], [-1.28, 6.64, 23.17]], "relaxed_positions_A": [[-9.32, 1.08, 7.06], [-11.19, -0.0, 8.37], [-11.19, 2.15, 9.65], [-9.33, 1.08, 12.35], [-11.19, 0.0, 13.66], [-11.19, 2.15, 14.96], [-9.31, 1.1, 17.65], [-11.21, 0.02, 18.89], [-11.22, 2.17, 20.21], [-11.19, 4.31, 7.06], [-13.05, 3.23, 8.37], [-13.05, 5.38, 9.65], [-11.19, 4.31, 12.35], [-13.06, 3.23, 13.66], [-13.06, 5.38, 14.96], [-11.18, 4.32, 17.63], [-13.06, 3.24, 18.89], [-13.07, 5.4, 20.22], [-5.59, 1.08, 7.06], [-7.46, -0.0, 8.37], [-7.46, 2.15, 9.65], [-5.6, 1.08, 12.35], [-7.46, 0.0, 13.66], [-7.46, 2.15, 14.96], [-5.61, 1.07, 17.66], [-7.46, 0.01, 18.97], [-7.47, 2.17, 20.29], [-7.46, 4.31, 7.06], [-9.32, 3.23, 8.37], [-9.32, 5.38, 9.65], [-7.46, 4.31, 12.35], [-9.33, 3.23, 13.66], [-9.33, 5.38, 14.96], [-7.45, 4.32, 17.67], [-9.33, 3.24, 18.94], [-9.36, 5.41, 20.25], [-9.32, 7.54, 7.06], [-11.19, 6.46, 8.37], [-9.32, -1.08, 9.65], [-9.33, 7.54, 12.35], [-11.19, 6.46, 13.66], [-9.33, -1.08, 14.96], [-9.31, 7.55, 17.66], [-11.21, 6.48, 18.91], [-9.37, -1.05, 20.21], [-1.86, 1.08, 7.06], [-3.72, -0.0, 8.37], [-3.73, 2.15, 9.65], [-1.87, 1.08, 12.35], [-3.73, 0.0, 13.66], [-3.73, 2.15, 14.96], [-1.88, 1.04, 17.59], [-3.74, -0.02, 18.92], [-3.69, 2.14, 20.2], [-3.72, 4.31, 7.06], [-5.59, 3.23, 8.37], [-5.59, 5.38, 9.65], [-3.73, 4.31, 12.35], [-5.6, 3.23, 13.66], [-5.6, 5.38, 14.96], [-3.75, 4.27, 17.6], [-5.6, 3.22, 18.95], [-5.57, 5.38, 20.26], [-5.59, 7.54, 7.06], [-7.46, 6.46, 8.37], [-5.59, -1.08, 9.65], [-5.6, 7.54, 12.35], [-7.46, 6.46, 13.66], [-5.6, -1.08, 14.96], [-5.62, 7.52, 17.63], [-7.46, 6.46, 18.97], [-5.59, -1.07, 20.28], [-11.19, -2.15, 7.06], [-14.92, 6.46, 8.37], [-13.05, -1.08, 9.65], [-11.19, -2.15, 12.35], [0.0, 0.0, 13.66], [-13.06, -1.08, 14.96], [-11.2, -2.13, 17.6], [-14.92, 6.46, 18.88], [-13.07, -1.08, 20.19], [-13.05, 1.08, 7.06], [-1.86, 3.23, 8.37], [-1.86, 5.38, 9.65], [-13.06, 1.08, 12.35], [-1.87, 3.23, 13.66], [-1.87, 5.38, 14.96], [-13.06, 1.1, 17.57], [-1.86, 3.21, 18.85], [-1.87, 5.35, 20.17], [-1.86, 7.54, 7.06], [-3.72, 6.46, 8.37], [-3.73, 8.61, 9.65], [-1.87, 7.54, 12.35], [-3.73, 6.46, 13.66], [-3.73, 8.61, 14.96], [-1.87, 7.53, 17.58], [-3.73, 6.43, 18.87], [-3.71, 8.58, 20.17], [-4.56, 5.74, 36.14], [-6.85, 6.04, 34.83], [-5.08, 8.14, 34.84], [-3.63, 0.9, 33.8], [-5.97, 7.09, 32.6], [-8.3, 7.36, 31.44], [-4.56, -0.18, 31.44], [-2.24, -0.45, 30.2], [-4.57, 5.75, 29.1], [-6.89, 6.01, 27.88], [-5.04, 8.17, 27.89], [-3.64, 0.9, 26.73], [-5.96, 7.09, 25.54], [-5.54, 4.65, 24.52], [-3.6, 6.86, 24.51], [-2.21, -0.35, 23.27], [-11.09, 4.13, 36.14], [-13.37, 4.42, 34.83], [-11.61, 6.52, 34.84], [-10.16, -0.72, 33.8], [-12.49, 5.48, 32.6], [-1.78, 8.98, 31.44], [-11.09, -1.79, 31.44], [-8.76, -2.06, 30.2], [-11.1, 4.13, 29.1], [-13.42, 4.39, 27.89], [-11.56, 6.56, 27.89], [-10.17, -0.72, 26.72], [-12.49, 5.45, 25.54], [-12.05, 3.01, 24.5], [-10.12, 5.2, 24.53], [-8.77, -2.13, 23.26], [-5.5, -1.26, 36.14], [-7.78, -0.96, 34.83], [-6.01, 1.14, 34.84], [-6.43, 3.59, 33.8], [-6.9, 0.09, 32.6], [-9.24, 0.36, 31.44], [-7.36, 2.51, 31.44], [-5.03, 2.25, 30.2], [-5.5, -1.25, 29.1], [-7.83, -0.99, 27.89], [-5.97, 1.17, 27.89], [-6.43, 3.59, 26.73], [-6.9, 0.09, 25.54], [-8.33, 7.35, 24.51], [-4.53, -0.17, 24.52], [-5.06, 2.23, 23.26], [-12.02, -2.87, 36.14], [-1.25, 0.65, 34.83], [-12.54, -0.48, 34.84], [-12.96, 1.97, 33.8], [-0.37, 1.71, 32.6], [-2.71, 1.98, 31.44], [-0.83, 4.13, 31.44], [-11.56, 0.63, 30.2], [-12.03, -2.87, 29.1], [-1.3, 0.64, 27.9], [-12.5, -0.44, 27.89], [-12.96, 1.98, 26.72], [-0.38, 1.73, 25.55], [-1.79, 8.98, 24.51], [-11.07, -1.79, 24.51], [-11.58, 0.57, 23.25], [-8.29, 1.44, 36.14], [-10.58, 1.73, 34.83], [-8.81, 3.83, 34.84], [-9.23, 6.28, 33.8], [-9.7, 2.79, 32.6], [-12.03, 3.05, 31.44], [-10.16, 5.21, 31.44], [-7.83, 4.94, 30.2], [-8.3, 1.44, 29.1], [-10.62, 1.7, 27.89], [-8.77, 3.87, 27.89], [-9.23, 6.29, 26.72], [-9.7, 2.75, 25.55], [-9.27, 0.33, 24.52], [-7.33, 2.52, 24.53], [-7.83, 4.92, 23.24], [-1.77, 3.05, 36.14], [-4.05, 3.34, 34.83], [-2.28, 5.44, 34.84], [-2.7, 7.9, 33.8], [-3.17, 4.4, 32.6], [-5.51, 4.67, 31.44], [-3.63, 6.82, 31.44], [-1.3, 6.55, 30.2], [-1.77, 3.06, 29.1], [-4.1, 3.32, 27.89], [-2.24, 5.49, 27.89], [-2.7, 7.91, 26.72], [-3.17, 4.44, 25.55], [-2.75, 2.0, 24.54], [-13.87, 0.93, 24.51], [-1.29, 6.61, 23.24]], "largest_force_eV_per_A": 0.012}, "notes_on_the_results": {"warnings": ["PtSe₂ has few states at its Fermi level, which its faces, strain or doping can therefore move, and it's calculated without spin–orbit coupling. On this k-mesh its slab shows a gap of 0.40 eV, within which that level is unsure, and the standard errors allow half of it.", "The calculated cell of PtSe₂ differs in shape from its measured one by over 5%, so the fit and the strains may not be the real crystal's."]}, "run_times": ["structure search with the learned potential PET-MAD and D3 (195 atoms): 509 s on 16 vCPUs (AMD EPYC).", "r²SCAN+rVV10 relaxation of a slab in our DFT code, 3 runs (96 to 195 atoms): 119 to 803 s each on 16 vCPUs (AMD EPYC).", "r²SCAN+rVV10 single point of a slab in our DFT code (195 atoms): 393 s on 60 vCPUs (Intel Xeon).", "r²SCAN+rVV10 single point of a slab in our DFT code, 2 runs (96 to 99 atoms): 305 to 319 s each on 16 vCPUs (AMD EPYC)."]}